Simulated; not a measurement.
{"formula": "RbK2In3F12", "space_group": "R-3m", "property": "spin–orbit splittings at the band edges", "method": {"name": "r²SCAN with spin–orbit coupling", "program": "dft", "known_error": "In our tests on 11 semiconductors with no atom heavier than tellurium, r²SCAN's split-off energies were typically 5% under the measured ones (in Carrier and Wei, arXiv:cond-mat/0403409), while its gaps are usually too narrow, and its spin splittings have had only one test against measurement (Sakano et al., arXiv:1205.3005)."}, "notes": ["The bands, and so the gap, were made self-consistent with spin–orbit coupling, with no atom moved.", "The crystal has an inversion, which with time reversal keeps every level twofold, so no band's spins are split.", "Coordinates of k are in the reciprocal axes of the conventional cell.", "The remaining notes are on the crystal's structure and ground state.", "The gap of a halide in r²SCAN is typically 25 to 35% too narrow, by our tests."], "values": {"r²SCAN_gap_without_the_coupling_eV": 5.42, "r²SCAN_gap_with_the_coupling_eV": 5.42, "valence_top_at": "zone-boundary point k = (0.5, 0, 0.5)", "conduction_bottom_at": "Γ", "valence_spin_splitting_meV": 0, "valence_spin_splitting_coefficient_α_eV_Å": 0, "conduction_spin_splitting_meV": 0, "conduction_spin_splitting_coefficient_α_eV_Å": 0}, "structure": {"cell": {"a": 7.955, "c": 18.263}, "sites": [["Rb", "3a", 0, 0, 0], ["K", "6c", 0, 0, 0.368], ["In", "9d", 0.5, 0, 0.5], ["F", "18h", 0.1273, 0.8727, 0.1451], ["F", "18h", 0.1384, 0.8616, 0.7253]], "relaxed_in": "r²SCAN", "starting_structure": "a calculated one from the Alexandria database"}, "ground_state": {"method": "r²SCAN", "program": "dft", "energy_above_hull_meV_per_atom": 46, "magnetic_order": "none"}, "notes_on_the_results": {"notes": ["Without the coupling, neither edge is a threefold level that lies clear of the other bands, so no split-off energy is given."]}, "run_times": {"this_property": ["r²SCAN+SOC single point with band energies (18 atoms, 3×3×3 k-mesh, with a search for the band edges over many further k-points): 17 s on 16 vCPUs (Intel Xeon)."]}}